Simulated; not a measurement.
{"formula": "BiO(IO3)", "space_group": "Pca2_1", "property": "point defect", "of": {"defect": "La on Bi's site"}, "method": {"name": "r²SCAN+rVV10 supercell at one k-point, searched from several starting structures in PBEsol, corrected for its size, and set against HSE06's band edges", "program": "VASP 6.6.1, with our DFT code for the band edges and the permittivity, and pydefect 0.10.1 for the correction"}, "notes": ["Charges from +4 to −2 were calculated, in a supercell of 96 atoms whose images lie 11.4 Å apart. There, at one mean-value k-point, away from Γ, VASP relaxed 24 defect structures with PBEsol, and then, with r²SCAN+rVV10, the best at each charge that the defect held. A relaxation stops, often at its first step in the second functional, once it is predicted to gain under 4 meV more in the first or 8 meV in the second, and that gain is counted. One that runs out of steps may have up to 50 meV left. The size correction (after Kumagai and Oba) uses a static permittivity of 17 to 41 by axis.", "Where La has a partly filled d or f shell, its levels are less sure, since r²SCAN misplaces such a shell.", "An electron that might trap itself beside it wasn't sought. This La has no valence electron left to give once the defect's charge is 0, so at +4 the further holes are on the host's atoms. Only the nearest neighbours are listed, so longer bonds may be left out.", "The remaining notes are on the crystal's structure and ground state.", "Without spin–orbit coupling, a wide gap in r²SCAN+rVV10 of an oxide of Bi is typically within about 10% of the measured edge of absorption.", "With spin–orbit coupling a gap in r²SCAN+rVV10 is usually too narrow, so it needn't be nearer the real one than the gap without."], "caution": "Some of these results are doubtful; see the notes after them.", "structure": {"cell": {"a": 5.621, "b": 11.016, "c": 5.702}, "sites": [["Bi", "4a", 0.016, 0.1102, 0], ["I", "4a", 0.0021, 0.368, 0.4776], ["O", "4a", 0.1177, 0.2189, 0.3859], ["O", "4a", 0.1531, 0.7017, 0.227], ["O", "4a", 0.2398, 0.001, 0.7359], ["O", "4a", 0.2418, 0.4315, 0.1342]], "relaxed_in": "r²SCAN+rVV10", "starting_structure": "a measured one from the Crystallography Open Database"}, "values": {"stable_charges": null, "transition_levels": null, "formation_energy_with_fermi_level_at_valence_band_top_eV": null, "formation_energy_with_fermi_level_in_mid_gap_eV": null}, "ground_state": {"method": "r²SCAN+rVV10", "program": "our DFT code", "energy_above_hull_meV_per_atom": 0, "magnetic_order": "none"}, "notes_on_the_results": {"notes": ["The band edges are HSE06's, by our DFT code, 3.5 eV apart. Aligned by the mean electrostatic potential, HSE06's valence-band top lies 0.53 eV below r²SCAN+rVV10's, and its conduction-band bottom 0.27 eV above r²SCAN+rVV10's, whose gap is 2.74 eV with the supercell's settings. These values leave out spin–orbit coupling, which narrows the ground state's gap by 0.23 eV. Unless it is said below, a deep level stays put while those edges move, so its depth changes by that edge's shift.", "The defect's levels aren't settled, since the search for a trapped hole found only one that has at most a quarter of its orbital on any one atom, and whose depth this method can't give. Such a carrier can still be a small polaron that one atom shares with its neighbours. By r²SCAN or r²SCAN+rVV10, with the self-interaction taken out, most that we examined had over two thirds of their orbital on seven atoms.", "What follows is what came out all the same, and none of it is settled. As the Fermi level rises through the gap, the defect's charge goes from +4 to 0. (+4/0) isn't settled: at a charge of +1, its electron might trap itself in so polar a crystal, and no distortion that would trap it was calculated. The charge of 0 may not be stable at all, since the state at a charge of +1 may lie lower.", "At a charge of 0, it has 8 O at 2.42 to 2.85 Å, where Bi had 7 O at 2.27 to 2.76 Å. At a charge of +4, it has 8 O at 2.42 to 2.63 Å, where Bi had 7 O at 2.27 to 2.76 Å, and lies 0.5 Å off the site, and one O atom has moved 1.6 Å off its site, and two O have formed a bond of 1.43 Å.", "Formation energy, not settled: 0.08 eV with the Fermi level in mid-gap (−1.86 eV at the valence-band top and 0.08 eV at the conduction-band bottom), with chemical potentials, counted from the elements at 0 K, of −9.65 eV for La and −2.97 eV for Bi, in equilibrium with I₂ gas at 1000 K and 1 bar, solid Bi₄O₇ from the Materials Project and solid La₃IO₈ (structure by analogy). By these energies the crystal can't form from I₂ and O₂ at 1000 K and 1 bar (−1.06 eV for I and −1.10 eV for O), so the growth that needs the least of those gases is taken, whether or not it is the best. Where the energy is below zero, the defect would form until it had moved the Fermi level.", "These further numbers aren't settled. By r²SCAN+rVV10's own states, at +4, +3, +2 and 0, (+4/0) lies 0.48 eV above the valence-band top. At a charge of +1 the search for a trapped hole found one that is bound by 0.38 eV, but only 24% of it lies on its leading atom. The distortion that traps the hole costs 0.59 eV, so that its light would peak at 2.57 eV. With a calculated band mass of 0.48 free-electron masses, a hydrogen-like model would bind the electron at a charge of +1 by roughly 0.035 eV."], "on_the_method": {"known_error": "This sort of defect wasn't checked systematically, but donors' levels deeper than 0.1 eV were 0.4 eV from measured ones on average, and anion vacancies' 0.6 eV; formation energies were 0.5 eV off for Schottky and Frenkel pairs, nearly all in halides, and a like calculation of neutral oxygen vacancies was 0.8 eV off."}}, "run_times": {"this_property": ["Our DFT code, r²SCAN single point (24 atoms, 24 k-points): 15 s on 4 vCPUs (AMD EPYC).", "Our DFT code, r²SCAN single point (24 atoms, 120 k-points): 10 s on 16 vCPUs (AMD EPYC).", "Our DFT code, r²SCAN single point with band energies, 3 runs (24 atoms, 24 k-points): from 13 s (bands at 48 k-points) to 21 s (bands at 61 k-points) on 16 vCPUs, summing to 54 s.", "Our DFT code, HSE06 single point with band energies (24 atoms, 24 k-points, bands at 4 k-points): 2.8 min on 16 vCPUs (AMD EPYC).", "Our DFT code, r²SCAN single point with band energies (24 atoms, 75 k-points, bands at 4 k-points): 31 s on 4 vCPUs (AMD EPYC).", "Our DFT code, r²SCAN DFPT Γ-point phonons, permittivity and Born charges with their ground state (24 atoms, 24 k-points, further k-points of its own for the field's response): 1.8 min on 16 vCPUs (AMD EPYC).", "Our DFT code, r²SCAN DFPT Γ-point phonons with their ground state (24 atoms, 100 k-points): 3.3 min on 16 vCPUs (AMD EPYC).", "pydefect, finite-size charge corrections, 30 runs: 2 to 6 s each on 4 vCPUs (Intel Xeon), summing to 77 s.", "Its runs, timed or not, include those on the perfect crystal, and any on an element, but not those behind its hull of competing phases."]}}